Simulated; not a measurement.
{"formula": "CaNi2Ir3", "space_group": "P6/mmm", "property": "Mössbauer parameters", "of": {"nucleus": "193Ir"}, "method": {"name": "r²SCAN", "program": "dft", "known_error": "These runs use's own PAW data, which differ from the ground state's."}, "notes": ["Spin–orbit coupling is left out, which can move the gradients at and beside Ir. In our tests it moved some heavy elements' by next to nothing, and Bi's in Bi₂Se₃ by over half."], "values": {"sites": {"Ir": {"isomer_shift_mm_per_s": 1.51, "quadrupole_splitting_mm_per_s": -2.65, "Vzz_1e21_V_per_m2": -17.1, "asymmetry": 0.15, "Vzz_axis": "at right angles to c"}}}, "structure": {"cell": {"a": 5.199, "c": 4.021}, "sites": [["Ca", "1a", 0, 0, 0], ["Ni", "2c", "1/3", "2/3", 0], ["Ir", "3g", 0.5, 0, 0.5]], "relaxed_in": "r²SCAN", "starting_structure": "a calculated one from the Alexandria database"}, "ground_state": {"method": "r²SCAN", "program": "dft", "energy_above_hull_meV_per_atom": 71, "magnetic_order": "none"}, "notes_on_the_results": {"notes": ["The parameters are for atoms at rest. Velocities are for the γ ray of 73 keV. The splitting has the sign of eQVzz, for the ground level's tabulated quadrupole moment Q of +751 mb (Stone, IAEA, INDC(NDS)-0833, 2021).", "By Löwdin's projections in the DFT code, Ir's d orbitals hold 7.98 electrons, and dxy + dx²−y² − (dxz + dyz)/2 − dz² is +0.28, with z along the axis of Vzz. These counts move charge from anions to cations, so they compare only between sites with like neighbours, and to about 0.03 electron. A positive imbalance makes Vzz more positive, but uneven p orbitals, which aren't counted, often outweigh it.", "The isomer shift is against Ir metal, from the density at the nucleus by a straight line that is fitted to the measured shifts of 7 sites. So few sites make the known error itself unsure, and five of them are complex ions, which we calculated in salts of our own choice."]}, "run_times": {"this_property": ["r²SCAN single point with electric field gradients (6 atoms, 5,120 k-points): 61 s on 4 vCPUs (Intel Xeon).", "r²SCAN single point with electric field gradients on a coarser k-mesh as a check (6 atoms, 2,304 k-points): 23 s on 4 vCPUs (Intel Xeon).", "r²SCAN single point (6 atoms, 1,200 k-points): 10 s on 4 vCPUs (AMD EPYC).", "Together these used 6.3 vCPU-minutes."]}}